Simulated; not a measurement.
{"formula": "Fr2GeB4O9", "space_group": "C2", "property": "electric field gradients and quadrupole couplings", "method": {"name": "r²SCAN", "program": "dft", "known_error": "In our tests on 74 crystals, 83 quadrupole couplings of various elements lay typically 10% from the measured ones, and within 25% four times in five, though small ones can be far off."}, "notes": ["The gradients are for atoms at rest. Vzz is the tensor's principal value of largest size. A coupling is the size of eQVzz/h, for the isotope's tabulated quadrupole moment Q (Stone, IAEA, INDC(NDS)-0833, 2021). A site's number counts its element's sites in the structure's order.", "We haven't compared a gradient at Fr1 and Fr2 with measurement, so the known error doesn't cover it.", "The values leave out spin–orbit coupling.", "The remaining notes are on the crystal's structure and ground state.", "Nearly all the compounds of Fr from which the hull is built are copies of like elements' compounds, so a missing competing phase is likelier than usual.", "The gap in r²SCAN is typically 20 to 30% too narrow, by our tests."], "caution": "Some of these results are doubtful; see the notes after them.", "values": {"sites": {"Fr1": {"Vzz_1e21_V_per_m2": 7.63, "asymmetry": 0.05}, "Fr2": {"Vzz_1e21_V_per_m2": 10.3, "asymmetry": 0.97}, "Ge": {"Vzz_1e21_V_per_m2": -6.09, "asymmetry": 0.67, "isotope": "73Ge", "quadrupole_coupling_size_MHz": 28.9, "highest_NQR_line_MHz": 4.63}, "B1": {"Vzz_1e21_V_per_m2": -0.57, "asymmetry": 0.43, "Vzz_axis": "at 16° to its shortest bond (to O)", "isotope": "11B", "quadrupole_coupling_size_MHz": 0.561, "highest_NQR_line_MHz": 0.289}, "B2": {"Vzz_1e21_V_per_m2": 2.5, "asymmetry": 0.19, "Vzz_axis": "at 90° to its shortest bond (to O)", "isotope": "11B", "quadrupole_coupling_size_MHz": 2.46, "highest_NQR_line_MHz": 1.24}, "O1": {"Vzz_1e21_V_per_m2": 8.38, "asymmetry": 0.96, "isotope": "17O", "quadrupole_coupling_size_MHz": 5.19, "highest_NQR_line_MHz": 1.38}, "O2": {"Vzz_1e21_V_per_m2": 7.47, "asymmetry": 0.48, "isotope": "17O", "quadrupole_coupling_size_MHz": 4.63, "highest_NQR_line_MHz": 1.33}, "O3": {"Vzz_1e21_V_per_m2": 11.4, "asymmetry": 0.57, "isotope": "17O", "quadrupole_coupling_size_MHz": 7.08, "highest_NQR_line_MHz": 2.01}, "O4": {"Vzz_1e21_V_per_m2": 9.76, "asymmetry": 0.12, "isotope": "17O", "quadrupole_coupling_size_MHz": 6.04, "highest_NQR_line_MHz": 1.81}, "O5": {"Vzz_1e21_V_per_m2": 7.66, "asymmetry": 0.34, "isotope": "17O", "quadrupole_coupling_size_MHz": 4.74, "highest_NQR_line_MHz": 1.39}}}, "structure": {"cell": {"a": 9.575, "b": 10.052, "c": 6.835, "beta": 133.55}, "sites": [["Fr", "2a", 0, 0, 0], ["Fr", "2b", 0, 0.2716, 0.5], ["Ge", "2a", 0, 0.5145, 0], ["B", "4c", 0.0587, 0.6744, 0.393], ["B", "4c", 0.218, 0.8131, 0.7973], ["O", "2b", 0, 0.5931, 0.5], ["O", "4c", 0.1064, 0.7583, 0.8333], ["O", "4c", 0.1372, 0.5993, 0.3042], ["O", "4c", 0.1642, 0.4157, 0.0257], ["O", "4c", 0.2165, 0.7702, 0.6074]], "relaxed_in": "r²SCAN", "starting_structure": "a guess, made by putting other elements into another crystal's structure, with its cell estimated from like compounds, by learned potentials and a fit to DFT's volumes"}, "ground_state": {"method": "r²SCAN", "program": "dft", "energy_above_hull_meV_per_atom": 0, "magnetic_order": "none"}, "notes_on_the_results": {"notes": ["By Löwdin's projections, B1's p orbital along the axis of Vzz holds 0.60 electrons, and the two across it 0.58 each on average; B2's p orbital along the axis of Vzz holds 0.55 electrons, and the two across it 0.62 each on average. These counts move charge from anions to cations, so they compare only between sites with like neighbours, and to about 0.03 electron. In our tests an imbalance of under 0.2 electron followed the gradient poorly.", "Where the asymmetry is near 1, Vzz's sign and axis say little."]}, "run_times": {"this_property": ["r²SCAN single point with electric field gradients (16 atoms, 180 k-points): 13 s on 16 vCPUs (Intel Xeon).", "r²SCAN single point (16 atoms, 180 k-points): 23 s on 16 vCPUs (Intel Xeon).", "Together these used 9.6 vCPU-minutes."]}}